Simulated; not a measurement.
{"formula": "KMgF3", "space_group": "Pm-3m", "property": "the elastic constants, and the bulk, shear and Young's moduli, in a hybrid", "method": {"name": "small strains in a hybrid, starting from the crystal as relaxed in r²SCAN0", "program": "dft", "run_in": "r²SCAN0", "as_run": ["The DFT code strained the relaxed crystal in r²SCAN0. Its stresses are corrected for a coarse k-mesh by runs of r²SCAN."], "in_general": "The crystal is strained slightly along each independent direction, in the hybrid that relaxed it and its own magnetic order. Each cell's atoms are relaxed on a coarse k-mesh, and r²SCAN's change of stress on a fine one corrects for that, except in a magnetic or correlated insulator, or where a strain nearly closes r²SCAN's gap. The moduli are Hill's means at 0 K. The DFT code relaxes the crystal and each strained cell's atoms, and gives the stresses. Our own scripts combine them and fit the constants."}, "notes": ["The DFT code strained the relaxed crystal in r²SCAN0. Its stresses are corrected for a coarse k-mesh by runs of r²SCAN."], "structure": {"cell": {"a": 3.956}, "sites": [["K", "1a", 0, 0, 0], ["Mg", "1b", 0.5, 0.5, 0.5], ["F", "3c", 0, 0.5, 0.5]], "relaxed_in": "r²SCAN0", "starting_structure": "a measured one from the Crystallography Open Database"}, "values": {"bulk_modulus_in_GPa": 82, "shear_modulus_in_GPa": 54, "Young's_modulus_in_GPa": 133}, "notes_on_the_results": {"notes": ["Elastic constants in GPa (atoms relaxed under strains of about 1%): C₁₁ = 156, C₁₂ = 44.5, C₄₄ = 52.7.", "A polycrystal, by Hill's mean: bulk modulus 81.7 GPa, shear modulus 53.9 GPa, Young's modulus 133 GPa, Poisson's ratio 0.23.", "Held at the hybrid's lattice and not its own, and with its atoms relaxed, r²SCAN gives a bulk modulus of 84.9 GPa and a shear modulus of 54.3 GPa."]}, "run_times": {"this_calculation": ["r²SCAN relaxation in a fixed cell for the elastic constants, 3 runs (5 atoms, 500 k-points, 1 step): 2 to 6 s each on 4 vCPUs (AMD EPYC), summing to 14 s.", "r²SCAN0 relaxation in a fixed cell for the elastic constants, 2 runs (5 atoms, 54 k-points, 1 step): 6 to 9 s each on 16 vCPUs.", "r²SCAN single point for the elastic constants, 4 runs (5 atoms): from 1 s (54 k-points) to 2 s (500 k-points) on 4 vCPUs (AMD EPYC), summing to 6 s.", "Together these used 5.3 vCPU-minutes."]}}